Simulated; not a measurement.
{"formula": "CoPd6Zn", "space_group": "P4/mmm", "property": "magnetocrystalline anisotropy and orbital moments", "method": {"name": "r²SCAN with spin–orbit coupling, in the projected form, by second variation, summed by tetrahedra", "program": "dft", "known_error": "On 20 ferromagnetic metals in our tests, given their measured structures and orders, it had the measured easy direction for 16 and the anisotropy constant within a factor of two for 10, but another order can reverse its sign. r²SCAN has no unique form for spins that can tilt. On 60 random magnets with small cells, in the DFT code but with smearing, older PAW data and coarser k-meshes, the spin–orbit part in its multicollinear form, which we trust less, differed from the projected form's by a median of 21%, and had the other sign for 6. In the projected form, second variation came within 10% of self-consistent runs for 56 of the 58 of those that had both."}, "notes": ["The anisotropy field is 2K/M, the magnetic hardness is √(K/μ₀M²), and the bound on the energy product is for a coercivity as large as that field.", "The anisotropy is for 0 K, and includes the dipolar energy. We haven't tested the orbital moments against measurements.", "An element's sites are numbered as they come in the structure.", "The remaining notes are on the crystal's structure and ground state.", "r²SCAN puts the magnetic metals Cr, Fe and Co too low in energy beside many of their compounds, so one that has been made can seem unstable, most of all where that element is among its competing phases.", "r²SCAN can give a metal moments that are too large, or that the real one lacks, and can choose the wrong order."], "values": {"anisotropy_constant_MJ_per_m3": 0.8, "anisotropy_energy_meV_per_magnetic_atom": 0.57, "easy_axis": "c", "direction_is_clear_of_the_k_point_error": true, "anisotropy_field_T": 6.0, "magnetic_hardness_parameter": 3.0, "bound_on_the_energy_product_kJ_per_m3": 22, "spin_magnetisation_T": 0.33, "orbital_moments_μB": {"spins along c": {"Co": 0.081, "Pd1": 0.045, "Pd2": 0.017, "Pd3": 0.018}, "spins along a": {"Co": 0.082, "Pd1": 0.032, "Pd2": 0.024, "Pd3": 0.016}}}, "structure": {"cell": {"a": 3.835, "c": 7.811}, "sites": [["Co", "1a", 0, 0, 0], ["Pd", "1c", 0.5, 0.5, 0], ["Pd", "1d", 0.5, 0.5, 0.5], ["Pd", "4i", 0, 0.5, 0.2471], ["Zn", "1b", 0, 0, 0.5]], "relaxed_in": "r²SCAN", "starting_structure": "a calculated one from the Alexandria database"}, "ground_state": {"method": "r²SCAN", "program": "dft", "energy_above_hull_meV_per_atom": 35, "magnetic_order": "ferromagnetic"}, "notes_on_the_results": {"notes": ["Spin–orbit coupling is added to the collinear state by second variation. In r²SCAN the spin moments within atomic spheres are Co 2.30, Pd1 0.28, Pd2 0.16, Pd3 0.20 μB.", "The easy axis is c. Spins at right angles to it, along a, cost 0.57 meV per magnetic atom more, so K = 0.80 MJ/m³, to within about 0.04 from the k-points and how they are summed.", "In meV per magnetic atom, the energy along a less that along c is made of +0.55 from spin–orbit coupling in second variation with smearing, +0.04 from removing the smearing and −0.02 from the dipolar fields between the atoms (without a sample's shape). Half the change in each element's spin–orbit energy is Co +0.02, Pd +0.52, Zn +0.00. That splits what two elements cause together equally between them, and would add up to the first part if second order were exact.", "Orbital moments are means over a site's atoms, projected on orthogonalised (Löwdin) atomic orbitals, in second variation, and positive where parallel to the atom's spin.", "The dipolar part is summed over the spin density of the run without spin–orbit coupling. It leaves out each atom's field on itself, taking an atom to be all the points that lie nearest to it.", "In its projected form, r²SCAN sees the spin density only along the direction that is being tested, so a tilt of the spins away from that direction has no exchange field.", "The finest k-mesh has 11,664 points. The directions' energies are summed on it by tetrahedra, which have no smearing but converge more slowly with the k-mesh. The density, the spin and orbital moments and the elements' shares have a Gaussian smearing of 0.1 eV. The PAW data and the cutoff, of 561 eV, are the defaults of the DFT code."]}, "run_times": {"this_property": ["r²SCAN single point (8 atoms, 432 k-points, spin-polarised): 34 s on 4 vCPUs (Intel Xeon).", "NumPy and SciPy, dipolar sum over the spin density: 8 s on 4 vCPUs (Intel Xeon).", "r²SCAN single point with force-theorem magnetic anisotropy, continued from the converged state, 2 runs (8 atoms, 432 k-points, spin-polarised): 4.2 min (3,456-point k-mesh for the non-self-consistent bands) and 9.5 min (11,664-point k-mesh for the non-self-consistent bands) on 4 vCPUs (Intel Xeon).", "Together these used 58 vCPU-minutes."]}}